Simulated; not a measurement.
{"property": "formation energy and charge levels of a defect in a 2D semiconductor or insulator", "host": "monolayer GaSe (GaSe type)", "formula": "GaSe", "defect": "B on a site of Se", "symbol": "B_Se", "series": ["Atoms on a site of Se, in monolayer GaSe, with what is put in changing", "Monolayers with B on the site of an anion, with the host changing"], "method": "Plane-wave PAW DFT in our DFT code, on a free-standing monolayer that repeats only in its plane, with no symmetry and no vibrations. r²SCAN+rVV10 made 82 rough relaxations in a cell of 48 sites at one k-point, from different sites, remade bonds, random moves and net spins, and from the lowest neutral shapes among 120 relaxations in a learned potential. The search had no starts from the learned potential PET-MAD. In 3,051 other cases its starts gave a neutral form over 0.1 eV (4% of a typical gap) below the other first starts' in 1.0%, and such a form of another defect in 2.4%. That test covered only neutral states. r²SCAN+rVV10 relaxed the lowest few at each charge in the main cell of 144 sites at Γ, and HSE06, which has no dispersion here, relaxed the lowest few of those, and each charge's shape at the next. r²SCAN+rVV10 also tried HSE06's lowest. rev-vdW-DF2 relaxed only r²SCAN+rVV10's lowest, or failing that HSE06's. Each of these three functionals has its own lattice, which is held. Forces were brought under 0.025 eV/Å. The charges from −2 to +2 were tried. The screened hybrid is a single point on HSE06's structure. It is r²SCAN with a share of exact exchange that follows the sheet's calculated screening, from 13% at short range to 100% at long range. Spin–orbit coupling is only in the values that name it, which are single points with any moment along the normal. Each listed charge's lowest state in the main cell was tested by our DFT code's search for lower electronic states. A charged cell is corrected to a lone defect by our own form of the dielectric-slab correction (after Komsa and others, Phys. Rev. X 4, 031044), with r²SCAN+rVV10's static polarisabilities and the far atoms' potentials.", "lab_check_and_known_error": "This kind missed its lab check for levels, sites and ionisation energies, and passed it for the type of doping. The levels were measured by tunnelling in Mo and W dichalcogenides on substrates, while these sheets are free, and are themselves uncertain by 0.1 to 0.35 eV. With spin–orbit shifts added, HSE06's one-electron levels missed 21 measured depths by 0.30 eV on average (14% of the gap, against a mark of 10%), mostly by being shallower, and ordered 87% of clearly different pairs rightly. Its charge transition levels missed 12 by 0.29 eV (15%), the screened hybrid's by 0.27 (14%), and both ordered only 55% rightly. HSE06 had the measured type of doping in 24 of 26 cases, and the site, shape or spin in 10 of 14, some of them measured on thicker crystals, and two hosts' ionisation energies missed by 3% on average. Before doubtful measurements were set aside those were 25 of 29, 10 of 15 and, for three hosts, 6%. No formation energy was checked against a measurement. In r²SCAN+rVV10, and mostly in Mo and W dichalcogenides, a cell about twice as large moved formation energies and levels by 0.02 eV on average (under 1% of the mean energy or gap), though a shallow carrier's can move by 0.2. In that functional VASP repeated 49 formation energies to 0.02 eV on average (0.7% of their mean size), and 99 levels to under 0.01 eV (0.3% of the gap). In 59 cases from across this kind, a search with three times the starts found an HSE06 state that was over 0.1 eV lower (4% of a typical gap) at 10 of 195 charges, by up to 0.85 eV, though at none in a Mo or W dichalcogenide.", "definitions": "A defect counts as named while its guests stay near their sites and no other atom leaves its own by most of a bond. Other defects of the same atoms, such as swaps, weren't searched in full. Charge transition levels are thermodynamic, between the lowest shapes and spins found at each charge, and include the weakly screened energy of charging a sheet in vacuum. Of the band gaps, only the screened hybrid's and G₀W₀'s have that energy too, so a level just beyond another method's edge (a negative depth) can be inside a free sheet's gap. The screened hybrid's depths can be a few tenths of an eV too large, as its gap is mostly wider than G₀W₀'s and lacks spin–orbit coupling. A substrate or a dielectric would narrow the gap, and make donors and acceptors shallower. A carrier spreads over the cell if its mean weight on the outer half of the atoms is over 60% of that on all. A charge that is only such a carrier isn't counted, and a method that doesn't hold a charge has no value for its levels. A defect that is positive at mid-gap acts as a donor, and one that is negative as an acceptor, while a neutral one may still be a deep trap. There two charges are given where a level lies within 0.1 eV, and a neutral defect's spread carrier counts as given up. The screening length is 2π times the in-plane polarisability. One-electron levels are Kohn–Sham eigenvalues above that method's valence band, aligned by the far atoms with no charge correction. They're among the ten bands on either side of the last filled one, less those that spread over the cell. Without spin or spin–orbit coupling each holds two electrons. HSE06's solid reservoirs have r²SCAN+rVV10's cells, which are scaled to its own minimum unless they hold layers, chains or molecules. In a limit that is rich in one of the host's elements, the monolayer sets the other's, and no further compound is considered. A method in which the monolayer is unstable against its elements has no such limits. Heights count from the bent sheet, and nearest atoms are in Å from the defect's middle, with z along the normal. Moments are Hirshfeld's. A small v is a vacancy.", "notes": ["In HSE06 and r²SCAN+rVV10 neutral B_Se is metastable, since the same atoms are lower as another defect, which is described at the end. No barrier between them was calculated, and no other neutral value is of that form.", "B_Se(+2) is counted, in r²SCAN+rVV10 and the runs that start from it, with another shape. There: One B lies 1.88 Å inwards and 0.30 Å sideways from a site of Se, with 5 Ga at 2.10 (×2), 2.18 and 2.38 (×2) Å. Around a taken site of Se, Ga–Ga has closed from 3.75 to 3.21 Å. The sheet bends by 0.3 Å across the cell.", "B_Se(+1) is counted, in r²SCAN+rVV10 and the runs that start from it, with another shape. There: One B lies 1.82 Å inwards and 0.28 Å sideways from a site of Se, with 5 Ga at 2.08 (×2), 2.18, 2.37 and 2.40 Å. Around a taken site of Se, Ga–Ga has closed from 3.75 to 3.16 Å. The sheet bends by 0.3 Å across the cell."], "host_values": {"lattice_constants_Å": {"HSE06": [3.776], "r²SCAN+rVV10": [3.751], "rev-vdW-DF2": [3.793]}, "bonds_in_HSE06_Å": {"Ga–Ga": [2.46], "Ga–Se": [2.47]}, "band_gap_eV": {"HSE06": 2.85, "screened hybrid": 3.74, "r²SCAN+rVV10": 2.59, "rev-vdW-DF2": 1.86, "r²SCAN+rVV10 with spin–orbit coupling": 2.57, "G₀W₀ from r²SCAN, on HSE06's structure": 3.68}, "valence_band_from_the_vacuum_eV": {"HSE06": -6.31, "screened hybrid": -6.79, "r²SCAN+rVV10": -6.08, "rev-vdW-DF2": -6.02, "r²SCAN+rVV10 with spin–orbit coupling": -6.06}, "static_screening_length_in_r²SCAN+rVV10_Å": 37.5, "carriers_trapped_by_the_perfect_sheet": {"about": "In the same cells and methods, the sheet with no defect was searched for a pair of holes or of electrons that traps itself, from joined atoms and broken bonds, and in HSE06 for a single carrier, from a few distortions. A positive depth means that they are lower trapped than in the band, and a negative one that the state is metastable. No barrier to trapping was calculated, and none of this was checked against a measurement.", "states": [{"carriers": "two electrons", "structure_in_HSE06": "One Ga lies 0.44 Å inwards and 0.91 Å sideways from a site of Ga, with 2 Ga at 2.42 and 2.65 Å and 2 Se at 2.49 Å. From it, that site's other neighbours are 1 Se at 3.48 Å. One Ga lies 0.45 Å inwards and 0.92 Å sideways from a site of Ga, with 2 Ga at 2.42 and 2.65 Å and 2 Se at 2.48 and 2.50 Å. From it, that site's other neighbours are 1 Se at 3.50 Å. Those two sites are 4.51 Å apart.", "transition": "(0/-2)", "below_the_conduction_band_eV": {"HSE06": -0.55, "screened hybrid": -0.11, "r²SCAN+rVV10": -0.57}}, {"carriers": "a hole", "structure_in_HSE06": "No bond is made or broken. The largest moment is 0.08 μB, on Se.", "transition": "(+1/0)", "above_the_valence_band_eV": {"HSE06": -0.27, "screened hybrid": 0.17}}, {"carriers": "two holes", "structure_in_HSE06": "Of the host's atoms, these have drawn apart: Ga–Ga from 2.46 to 4.26 Å.", "transition": "(+2/0)", "above_the_valence_band_eV": {"HSE06": -0.57, "screened hybrid": -0.21, "r²SCAN+rVV10": -0.91}}]}, "formation_energy_eV_per_formula_unit": {"HSE06": -1.42, "r²SCAN+rVV10": -1.26, "rev-vdW-DF2": -1.06}}, "formation_energy_when_neutral_eV": {"caution": "Some of these results are doubtful; see the notes after them.", "from α-B and solid Se (P3_121)": {"HSE06": 4.48, "r²SCAN+rVV10": 4.36, "rev-vdW-DF2": 3.99}, "on the two limits": "They are lower bounds, since a guest's own compounds with the host's elements may form first, which can raise them by several eV.", "Ga-rich, with B from α-B": {"HSE06": 3.06, "r²SCAN+rVV10": 3.1, "rev-vdW-DF2": 2.93}, "Se-rich, with B from α-B": {"HSE06": 4.48, "r²SCAN+rVV10": 4.36, "rev-vdW-DF2": 3.99}, "notes_on_the_results": {"caution": ["At the charge 0 the same atoms were 0.2 eV lower as another defect, in HSE06, which isn't counted."]}}, "charge_with_the_Fermi_level_at_mid_gap": {"HSE06": "-1", "screened hybrid": "-1", "r²SCAN+rVV10": "-1", "rev-vdW-DF2": "-1"}, "charges_stable_within_the_gap": {"HSE06": [1, 0, -1], "screened hybrid": [1, 0, -1]}, "charge_transition_levels": [{"transition": "(+2/+1)", "caution": "Some of these results are doubtful; see the notes after them.", "from_the_vacuum_eV": {"HSE06": -6.93, "screened hybrid": -6.98, "r²SCAN+rVV10": -6.9, "rev-vdW-DF2": -6.9, "r²SCAN+rVV10 with spin–orbit coupling": -6.9}, "above_the_valence_band_eV": {"HSE06": -0.62, "screened hybrid": -0.19, "r²SCAN+rVV10": -0.82, "rev-vdW-DF2": -0.88, "r²SCAN+rVV10 with spin–orbit coupling": -0.84}, "below_the_conduction_band_eV": {"HSE06": 3.46, "screened hybrid": 3.93, "r²SCAN+rVV10": 3.41, "rev-vdW-DF2": 2.75, "r²SCAN+rVV10 with spin–orbit coupling": 3.41}, "notes_on_the_results": {"caution": ["In HSE06 and the screened hybrid the perfect sheet's own level for trapped holes is deeper than this one or within 0.2 eV of it, so in this step the defect holds them little better, if at all. At the charge +2, r²SCAN+rVV10 has another shape or spin than HSE06, and rev-vdW-DF2 starts from that. At the charge +1, r²SCAN+rVV10 has another shape or spin than HSE06, and rev-vdW-DF2 starts from that."]}}, {"transition": "(+1/0)", "caution": "Some of these results are doubtful; see the notes after them.", "from_the_vacuum_eV": {"HSE06": -5.71, "screened hybrid": -5.88, "r²SCAN+rVV10": -5.81, "rev-vdW-DF2": -5.89, "r²SCAN+rVV10 with spin–orbit coupling": -5.81}, "above_the_valence_band_eV": {"HSE06": 0.6, "screened hybrid": 0.92, "r²SCAN+rVV10": 0.27, "rev-vdW-DF2": 0.12, "r²SCAN+rVV10 with spin–orbit coupling": 0.25}, "below_the_conduction_band_eV": {"HSE06": 2.25, "screened hybrid": 2.82, "r²SCAN+rVV10": 2.32, "rev-vdW-DF2": 1.74, "r²SCAN+rVV10 with spin–orbit coupling": 2.32}, "notes_on_the_results": {"caution": ["At the charge +1, r²SCAN+rVV10 has another shape or spin than HSE06, and rev-vdW-DF2 starts from that. At the charge 0 the same atoms were 0.2 eV lower as another defect, in HSE06, which isn't counted."]}}, {"transition": "(0/-1)", "caution": "Some of these results are doubtful; see the notes after them.", "from_the_vacuum_eV": {"HSE06": -5.23, "screened hybrid": -5.38, "r²SCAN+rVV10": -5.24, "rev-vdW-DF2": -5.22, "r²SCAN+rVV10 with spin–orbit coupling": -5.24}, "above_the_valence_band_eV": {"HSE06": 1.08, "screened hybrid": 1.41, "r²SCAN+rVV10": 0.84, "rev-vdW-DF2": 0.8, "r²SCAN+rVV10 with spin–orbit coupling": 0.82}, "below_the_conduction_band_eV": {"HSE06": 1.76, "screened hybrid": 2.32, "r²SCAN+rVV10": 1.75, "rev-vdW-DF2": 1.07, "r²SCAN+rVV10 with spin–orbit coupling": 1.75}, "notes_on_the_results": {"caution": ["At the charge 0 the same atoms were 0.2 eV lower as another defect, in HSE06, which isn't counted."]}}, {"transition": "(-1/-2)", "from_the_vacuum_eV": {"HSE06": -2.9, "screened hybrid": -3.01, "r²SCAN+rVV10": -2.99, "rev-vdW-DF2": -3.13, "r²SCAN+rVV10 with spin–orbit coupling": -2.99}, "above_the_valence_band_eV": {"HSE06": 3.41, "screened hybrid": 3.79, "r²SCAN+rVV10": 3.09, "rev-vdW-DF2": 2.88, "r²SCAN+rVV10 with spin–orbit coupling": 3.07}, "below_the_conduction_band_eV": {"HSE06": -0.57, "screened hybrid": -0.05, "r²SCAN+rVV10": -0.5, "rev-vdW-DF2": -1.02, "r²SCAN+rVV10 with spin–orbit coupling": -0.5}, "notes_on_the_results": {"caution": ["In HSE06 and the screened hybrid the perfect sheet's own level for trapped electrons is deeper than this one or within 0.2 eV of it, so in this step the defect holds them little better, if at all."]}}], "agreement_of_the_methods": "HSE06, r²SCAN+rVV10 and rev-vdW-DF2 agree on the sign of the formation energy from the elements, and span 0.49 eV, or 11% of the largest. HSE06, screened hybrid, r²SCAN+rVV10 and rev-vdW-DF2 agree on its charge at mid-gap. From the vacuum, the 4 functionals' (+2/+1) levels span 0.08 eV, or 3% of HSE06's gap. From the vacuum, the 4 functionals' (+1/0) levels span 0.18 eV, or 6% of HSE06's gap. From the vacuum, the 4 functionals' (0/-1) levels span 0.16 eV, or 6% of HSE06's gap. From the vacuum, the 4 functionals' (-1/-2) levels span 0.23 eV, or 8% of HSE06's gap.", "states": [{"charge": 2, "method": "HSE06", "net_spin_μB": 1, "structure": "One B lies 1.61 Å inwards and 0.45 Å sideways from a site of Se, with 4 Ga at 2.05, 2.08, 2.14 and 2.17 Å. Of the host's atoms, these have drawn apart: Ga–Ga from 2.46 to 3.04 Å and Ga–Ga from 2.46 to 3.64 Å. The sheet bends by 0.4 Å across the cell.", "largest_moments_μB": ["Ga 0.21", "Ga 0.17", "Se 0.14", "Se 0.10", "B 0.10", "Se 0.06"], "Bader_charges_e": ["B -0.77"], "one_electron_levels_in_the_gap_eV": {"HSE06": ["1.92: up, empty, 60% on Ga, 36% on Se", "2.47: up, empty, 55% on Ga, 44% on Se", "2.69: up, empty, 64% on Ga, 34% on Se", "2.73: up, empty, 53% on Ga, 44% on Se", "0.83: down, empty, 49% on Ga, 42% on Se, 9% on B", "1.93: down, empty, 60% on Ga, 36% on Se", "2.48: down, empty, 55% on Ga, 44% on Se", "2.71: down, empty, 64% on Ga, 34% on Se", "2.75: down, empty, 53% on Ga, 45% on Se"], "r²SCAN+rVV10 with spin–orbit coupling": ["0.38: empty", "1.39 (×2): empty", "1.76 (×2): empty", "2.27 (×2): empty", "2.30 (×2): empty", "2.44 (×4): empty"]}, "charge_correction_eV": 2.94, "nearest_atoms": ["B -0.18 0.14 0.68", "Ga -1.64 0.91 1.89", "Ga 1.63 0.99 1.24", "Ga 0.02 -1.99 0.88", "Ga -1.24 0.74 -1.12", "Ga 0.24 -2.41 -1.72", "Se 1.90 -3.22 1.96", "Se 3.72 -0.07 1.94", "Se -1.61 -3.31 2.17", "Se 0.12 -0.26 -3.01", "Se 2.04 3.10 2.35"], "next_states_found": [{"higher_by_eV": {"HSE06": 0.06}, "net_spin_μB": 1, "structure": "One B lies 1.89 Å inwards and 0.31 Å sideways from a site of Se, with 5 Ga at 2.12 (×2), 2.20 and 2.40 (×2) Å. Around a taken site of Se, Ga–Ga has closed from 3.78 to 3.22 Å. The sheet bends by 0.3 Å across the cell."}]}, {"charge": 1, "method": "HSE06", "net_spin_μB": 0, "structure": "One B lies 1.53 Å inwards and 0.44 Å sideways from a site of Se, with 4 Ga at 2.02, 2.06, 2.14 and 2.17 Å. Around a taken site of Se, Ga–Ga has closed from 3.78 to 3.29 Å. Of the host's atoms, these have drawn apart: Ga–Ga from 2.46 to 3.02 Å and Ga–Ga from 2.46 to 3.63 Å. The sheet bends by 0.4 Å across the cell.", "Bader_charges_e": ["B -0.78"], "one_electron_levels_in_the_gap_eV": {"HSE06": ["0.11: filled, 53% on Se, 41% on Ga, 6% on B", "2.11: empty, 60% on Ga, 36% on Se", "2.60: empty, 55% on Ga, 45% on Se", "2.85: empty, 58% on Ga, 41% on Se"], "r²SCAN+rVV10 with spin–orbit coupling": ["0.09 (×2): filled", "1.56 (×2): empty", "1.97 (×2): empty", "2.40 (×4): empty"]}, "charge_correction_eV": 0.75, "nearest_atoms": ["B -0.17 0.13 0.78", "Ga -1.61 0.95 1.94", "Ga 1.62 1.01 1.29", "Ga 0.06 -2.00 0.78", "Ga -1.20 0.70 -1.05", "Se 1.90 -3.21 2.06", "Se 3.72 -0.07 1.94", "Ga 0.22 -2.55 -1.60", "Se -1.58 -3.30 2.17", "Se 0.12 -0.31 -2.93", "Se 2.05 3.12 2.41"], "next_states_found": [{"higher_by_eV": {"HSE06": 0.05}, "net_spin_μB": 0, "structure": "One B lies 1.83 Å inwards and 0.30 Å sideways from a site of Se, with 5 Ga at 2.09 (×2), 2.20, 2.39 and 2.41 Å. Around a taken site of Se, Ga–Ga has closed from 3.78 to 3.17 Å. The sheet bends by 0.3 Å across the cell."}, {"higher_by_eV": {"HSE06": 0.47}, "net_spin_μB": 2, "structure": "One B lies 1.76 Å inwards from a site of Se, with 1 Se at 2.10 Å and 3 Ga at 2.19 Å."}]}, {"charge": 0, "method": "HSE06", "net_spin_μB": 1, "structure": "One B lies 1.49 Å inwards and 0.45 Å sideways from a site of Se, with 4 Ga at 2.00, 2.12 (×2) and 2.19 Å. Of the host's atoms, these have drawn apart: Ga–Ga from 2.46 to 3.04 Å. The sheet bends by 0.3 Å across the cell.", "largest_moments_μB": ["Ga 0.20", "Ga 0.18", "B 0.15", "Se 0.10", "Se 0.09"], "Bader_charges_e": ["B -0.75"], "one_electron_levels_in_the_gap_eV": {"HSE06": ["0.24: up, filled, 50% on Se, 42% on Ga, 8% on B", "0.34: up, filled, 44% on Ga, 42% on Se, 14% on B", "0.29: down, filled, 47% on Se, 43% on Ga, 10% on B", "1.32: down, empty, 50% on Ga, 36% on Se, 14% on B"], "r²SCAN+rVV10 with spin–orbit coupling": ["0.23: filled", "0.27: filled", "0.31: filled", "0.88: empty"]}, "nearest_atoms": ["B -0.20 0.10 0.86", "Ga -1.57 1.00 2.00", "Ga 1.74 0.96 0.99", "Ga 0.09 -2.01 0.82", "Ga -1.21 0.66 -1.00", "Ga 2.09 0.90 -1.61", "Ga 0.27 -2.46 -1.58", "Se 1.95 -3.20 2.11", "Se 3.76 -0.08 2.04", "Se -1.57 -3.29 2.22", "Se 0.27 -0.22 -2.77", "Se 2.07 3.06 2.30"], "next_states_found": [{"higher_by_eV": {"HSE06": 0.12}, "net_spin_μB": 1, "structure": "One B lies 0.83 Å inwards and 0.05 Å sideways from a site of Se, with 3 Ga at 2.06 (×2) and 2.11 Å."}]}, {"charge": -1, "method": "HSE06", "net_spin_μB": 0, "structure": "One B lies 0.69 Å inwards from a site of Se, with 3 Ga at 2.05 Å.", "Bader_charges_e": ["B -0.58"], "one_electron_levels_in_the_gap_eV": {"HSE06": ["0.04: filled, 61% on Se, 35% on Ga", "0.39 (×2): filled, 45% on Ga, 38% on Se, 16% on B", "2.65: empty, 40% on B, 35% on Ga, 25% on Se"], "r²SCAN+rVV10 with spin–orbit coupling": ["0.05 (×2): filled", "0.41 (×4): filled", "2.19 (×2): empty"]}, "charge_correction_eV": 0.72, "nearest_atoms": ["B 0.00 0.00 1.72", "Ga 0.00 -2.01 1.33", "Ga -1.74 1.01 1.33", "Ga 1.75 1.01 1.33", "Ga 0.00 -2.17 -1.16", "Ga 1.88 1.09 -1.16", "Ga -1.88 1.09 -1.17", "Se -1.89 3.26 2.39", "Se -3.77 0.00 2.39", "Se 1.89 3.26 2.39", "Se 1.88 -3.27 2.39", "Se 3.77 0.00 2.40", "Se -1.88 -3.27 2.39"], "next_states_found": [{"higher_by_eV": {"HSE06": 0.14}, "net_spin_μB": 0, "structure": "One B lies 1.33 Å inwards and 0.40 Å sideways from a site of Se, with 4 Ga at 1.98, 2.10 (×2) and 2.20 Å. Of the host's atoms, these have drawn apart: Ga–Ga from 2.46 to 3.01 Å. The sheet bends by 0.3 Å across the cell."}]}, {"charge": -2, "method": "HSE06", "net_spin_μB": 1, "structure": "One B lies 0.44 Å inwards from a site of Se, with 3 Ga at 2.02 Å.", "largest_moments_μB": ["B 0.49", "Ga 0.07", "Ga 0.07", "Ga 0.07"], "Bader_charges_e": ["B -0.69"], "one_electron_levels_in_the_gap_eV": {"HSE06": ["0.09 (×3): up, filled, 62% on Se, 34% on Ga", "0.57 (×2): up, filled, 45% on Ga, 34% on Se, 21% on B", "2.03: up, filled, 46% on B, 32% on Ga, 22% on Se", "0.10 (×2): down, filled, 64% on Se, 34% on Ga", "0.26: down, filled, 60% on Se, 36% on Ga", "0.70 (×2): down, filled, 46% on Ga, 32% on Se, 22% on B"], "r²SCAN+rVV10 with spin–orbit coupling": ["0.10 (×3): filled", "0.14 (×2): filled", "0.27: filled", "0.61 (×2): filled", "0.71 (×2): filled", "1.90: filled"]}, "charge_correction_eV": 2.94, "nearest_atoms": ["B 0.00 0.00 2.03", "Ga 0.00 -1.93 1.42", "Ga 1.67 0.97 1.42", "Ga -1.67 0.97 1.42", "Ga 0.00 -2.19 -1.06", "Ga 1.90 1.10 -1.06", "Ga -1.90 1.10 -1.07", "Se 1.90 -3.28 2.44", "Se 3.79 -0.01 2.44", "Se 1.89 3.29 2.44", "Se -1.90 -3.28 2.44", "Se -3.79 -0.01 2.44", "Se -1.89 3.29 2.44"]}], "lowest_neutral_shapes_of_the_search": [{"method": "r²SCAN+rVV10, roughly, in the small cell", "above_the_lowest_eV": 0.0, "net_spin_μB": 1, "structure": "One B lies 0.82 Å inwards and 0.05 Å sideways from a site of Se, with 3 Ga at 2.05 (×2) and 2.09 Å."}, {"method": "r²SCAN+rVV10, roughly, in the small cell", "above_the_lowest_eV": 0.02, "net_spin_μB": 1, "structure": "One B lies 1.46 Å inwards and 0.44 Å sideways from a site of Se, with 4 Ga at 1.99, 2.12 (×2) and 2.20 Å. Of the host's atoms, these have drawn apart: Ga–Ga from 2.43 to 3.00 Å. The sheet bends by 0.2 Å across the cell."}, {"method": "r²SCAN+rVV10, roughly, in the small cell", "above_the_lowest_eV": 0.25, "net_spin_μB": 1, "structure": "One B lies 1.62 Å inwards from a site of Se, with 3 Ga at 2.13 Å and 1 Se at 2.16 Å."}], "the_same_neutral_atoms_as_another_defect": {"lower_by_eV": {"HSE06": 0.25, "r²SCAN+rVV10": 0.21}, "method": "HSE06", "net_spin_μB": 1, "structure": "One Ga lies 0.89 Å inwards and 0.38 Å sideways from a site of Se, with 1 B at 2.07 Å and 2 Ga at 2.51 Å. One B lies 0.07 Å inwards and 0.24 Å sideways from a site of Ga, with 2 Ga at 2.07 and 2.11 Å and 2 Se at 2.09 Å. Around a taken site of Ga, Se–Se has closed from 3.78 to 3.32 Å and Ga–Se has closed from 4.22 to 3.62 Å (×2). Those two sites are 2.47 Å apart."}, "run_times": ["r²SCAN+rVV10 single point in our DFT code (48 atoms): 17 s on 4 vCPUs (AMD EPYC).", "r²SCAN+rVV10 rough relaxations of the search, up to eight in turn, in our DFT code, 20 runs (48 atoms): 69 to 1,351 s each on 4 vCPUs (AMD EPYC 9755).", "relaxations with a learned potential, and not DFT (48 atoms): 5 s on one shared H100.", "r²SCAN+rVV10 single point in our DFT code, 7 runs (144 atoms): 64 to 299 s each on 16 vCPUs (AMD EPYC, AMD EPYC 9755).", "r²SCAN+rVV10 relaxation in our DFT code, 15 runs (144 atoms): 194 to 565 s each on 16 vCPUs (AMD EPYC 9755).", "HSE06 single point in our DFT code (144 atoms): 14 s on one H200.", "HSE06 relaxation in our DFT code, 18 runs (144 atoms): 14 to 31 s each on one H100.", "r²SCAN+rVV10 search for a lower electronic state in our DFT code, 9 runs (144 atoms): 399 to 812 s each on 16 vCPUs (AMD EPYC 9755, Intel Xeon Platinum 8488C).", "HSE06 search for a lower electronic state in our DFT code, 8 runs (144 atoms): 41 to 54 s each on one H100.", "screened hybrid single point in our DFT code (144 atoms): 48 s on one H200.", "screened hybrid single point with a search for a lower electronic state in our DFT code, 5 runs (144 atoms): 72 to 156 s each on one H100.", "rev-vdW-DF2 single point in our DFT code (144 atoms): 47 s on 16 vCPUs (AMD EPYC).", "rev-vdW-DF2 relaxation with a search for a lower electronic state in our DFT code, 5 runs (144 atoms): 200 to 501 s each on 16 vCPUs (AMD EPYC 9755, Intel Xeon 6975P-C).", "r²SCAN+rVV10 spin–orbit single point in our DFT code (144 atoms): 16 s on one H200.", "r²SCAN+rVV10 spin–orbit single point with a search for a lower electronic state in our DFT code, 5 runs (144 atoms): 15 to 53 s each on one H100."]}